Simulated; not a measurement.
{"formula": "SnGeTe3", "space_group": "P-31m", "property": "Mössbauer parameters", "of": {"nucleus": "119Sn"}, "method": {"name": "r²SCAN+rVV10", "program": "dft", "known_error": "In our tests its isomer shifts missed 27 measured ones by 0.12 mm/s on average, and its splittings were typically a quarter off, and too large for tin(II)."}, "notes": ["The parameters are for atoms at rest. Velocities are for the γ ray of 23.87 keV. The splitting has the sign of eQVzz, for the excited level's tabulated quadrupole moment Q of −132 mb (Stone, IAEA, INDC(NDS)-0833, 2021).", "The isomer shift is against CaSnO₃ or SnO₂, from the density at the nucleus by a straight line that is fitted to the measured shifts of 27 sites. How well it ranks similar crystals hasn't been tested.", "Spin–orbit coupling is left out, which can move the gradients at and beside Sn and Te. In our tests it moved some heavy elements' by next to nothing, and Bi's in Bi₂Se₃ by over half."], "caution": "The crystal's structure or ground state is in some doubt; see the notes after the results.", "values": {"sites": {"Sn": {"isomer_shift_mm_per_s": 2.9, "quadrupole_splitting_mm_per_s": -0.09, "Vzz_1e21_V_per_m2": 1.03, "asymmetry": 0, "Vzz_axis": "along c"}}}, "structure": {"cell": {"a": 7.153, "c": 7.173}, "sites": [["Sn", "2c", "1/3", "2/3", 0], ["Ge", "2e", 0, 0, 0.1691], ["Te", "6k", 0.3438, 0, 0.2791]], "relaxed_in": "r²SCAN+rVV10", "starting_structure": "a calculated one from the Alexandria database"}, "ground_state": {"method": "r²SCAN+rVV10", "program": "dft", "energy_above_hull_meV_per_atom": 0, "magnetic_order": "none"}, "notes_on_the_results": {"notes": ["By Löwdin's projections, Sn's valence shell holds 1.73 s and 2.11 p electrons, of which the p orbital along the axis of Vzz holds 0.69 electrons, and the two across it 0.71 each on average. These counts move charge from anions to cations, so they compare only between sites with like neighbours, and to about 0.03 electron. In our tests an imbalance of under 0.2 electron followed the gradient poorly. In a few test crystals an s electron was worth about +3.6 mm/s of shift, and a p electron −0.4.", "The remaining notes are on the crystal's structure and ground state.", "Learned potentials relaxed some other structures of this formula and put them higher, and DFT didn't calculate them, so one may still be lower."]}, "run_times": {"this_property": ["r²SCAN+rVV10 single point with electric field gradients, 2 runs (10 atoms): 14 s (9×9×9 k-mesh) and 24 s (1,500 k-points) on 16 vCPUs (AMD EPYC).", "r²SCAN+rVV10 single point (10 atoms, 7×7×7 k-mesh): 17 s on 16 vCPUs (AMD EPYC).", "Together these used 15 vCPU-minutes."]}}